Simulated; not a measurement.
{"formula": "Tl2PbCr2O8", "space_group": "R-3m", "property": "Seebeck coefficient against doping and temperature", "of": {"carriers": "holes"}, "method": {"name": "Boltzmann equation at a constant relaxation time, on r²SCAN's bands with spin–orbit coupling", "program": "The DFT code and BoltzTraP2 26.3.1", "known_error": "In our only tests with gaps over 1 eV in r²SCAN, on three oxides and TiCoSb, whose gaps reach 2.2 eV, it fell short of all 14 measured coefficients, typically by a third."}, "notes": ["BoltzTraP2 interpolated the bands from 127 k-points that symmetry leaves distinct, and misses further points near the edges by about 1 meV.", "Each mass is that of one parabolic band with as many holes and the same conductivity or Seebeck coefficient.", "The values without an axis are for grains of all orientations side by side.", "While one sign of carrier conducts, the coefficient depends on how the relaxation time changes with energy, and not on its length. The second set of values has scattering in proportion to the density of states, which in doped crystals missed measurements by more, nearly always falling short, and sometimes had the wrong sign.", "Doping only moves the Fermi level in the static crystal's bands, which is crude at 10²¹ per cm³. Phonon drag and polarons are left out, and whether the crystal can be so doped or so heated isn't calculated.", "The remaining notes are on the crystal's structure and ground state.", "The gap in r²SCAN is typically 20 to 30% too narrow, by our tests.", "With spin–orbit coupling a gap in r²SCAN is usually too narrow, so it needn't be nearer the real one than the gap without."], "caution": "Some of these results are doubtful; see the notes after them.", "structure": {"cell": {"a": 5.747, "c": 21.72}, "sites": [["Tl", "6c", 0, 0, 0.2008], ["Pb", "3a", 0, 0, 0], ["Cr", "6c", 0, 0, 0.3959], ["O", "6c", 0, 0, 0.3211], ["O", "18h", 0.1569, 0.8431, 0.5794]], "relaxed_in": "r²SCAN", "starting_structure": "a calculated one from the Materials Cloud three-dimensional crystals database, as copied in the data set Massive Atomic Diversity"}, "values": {"net_doping_per_cm3": [1e+18, 1e+19, 1e+20, 1e+21], "seebeck_coefficient_microvolt_per_K": {"300 K": [714, 516, 320, 134], "600 K": [772, 574, 375, 176], "900 K": [800, 602, 403, 204]}, "seebeck_coefficient_with_scattering_by_density_of_states_microvolt_per_K": {"300 K": [671, 473, 279, 119], "600 K": [758, 560, 363, 172], "900 K": [797, 599, 401, 205]}, "seebeck_coefficient_by_axis_microvolt_per_K": {"a": {"300 K": [711, 512, 316, 130], "600 K": [770, 572, 373, 175], "900 K": [797, 599, 400, 200]}, "c": {"300 K": [733, 535, 338, 146], "600 K": [781, 583, 384, 182], "900 K": [812, 614, 415, 216]}}, "conductivity_over_relaxation_time_1e18_per_ohm_m_s": {"300 K": [0.013, 0.13, 1.3, 12], "600 K": [0.011, 0.11, 1.1, 10], "900 K": [0.0093, 0.093, 0.92, 8.7]}, "conductivity_over_relaxation_time_by_axis_1e18_per_ohm_m_s": {"a": {"300 K": [0.016, 0.16, 1.6, 14], "600 K": [0.013, 0.13, 1.3, 12], "900 K": [0.011, 0.11, 1.1, 10]}, "c": {"300 K": [0.0066, 0.066, 0.66, 6.7], "600 K": [0.0061, 0.061, 0.61, 5.9], "900 K": [0.0055, 0.055, 0.55, 5.3]}}, "fermi_level_below_the_valence_band_top_eV": {"300 K": [-0.15, -0.09, -0.03, 0.05], "600 K": [-0.36, -0.24, -0.12, 0.02], "900 K": [-0.58, -0.4, -0.22, -0.03]}, "conductivity_mass_in_electron_masses": {"300 K": [2.2, 2.2, 2.2, 2.4], "600 K": [2.6, 2.6, 2.6, 2.8], "900 K": [3.0, 3.0, 3.1, 3.2]}, "seebeck_mass_in_electron_masses": {"300 K": [5.5, 5.5, 5.5, 5.2], "600 K": [4.3, 4.3, 4.3, 3.9], "900 K": [3.6, 3.6, 3.6, 3.3]}, "highest_power_factor_over_relaxation_time_1e10_W_per_m_K2_s": {"300 K": 22, "600 K": 31, "900 K": 36}, "doping_at_that_power_factor_per_cm3": {"300 K": 7e+20, "600 K": 9e+20, "900 K": 1e+21}, "seebeck_coefficient_at_that_power_factor_microvolt_per_K": {"300 K": 166, "600 K": 186, "900 K": 204}, "gap_of_these_bands_eV": 2.11}, "ground_state": {"method": "r²SCAN", "program": "dft", "energy_above_hull_meV_per_atom": 0, "magnetic_order": "none"}, "notes_on_the_results": {"notes": ["The bands have a gap of 2.11 eV, against a gap of 2.27 eV without spin–orbit coupling.", "Within 0.3 eV of their top, the valence bands have maxima at the zone-boundary point k = (0, 0.5, 1) (3 valleys), at the zone-boundary point k = (0, 0, 1.5) (one valley, 0.21 eV lower) and at a point near k = (0.43, 0.13, 0.51) (6 valleys, 0.27 eV lower). Here k is in the reciprocal axes of the conventional cell. Valleys with a barrier of under 15 meV between them count as one.", "The highest power factor is sought among the dopings of 10¹⁷ to 10²¹ per cm³ that give the coefficient the carriers' own sign, and leave the Fermi level within 0.5 eV of the gap. At 900 K it is still rising at one of those limits."]}, "run_times": {"this_property": ["r²SCAN+SOC single point with band energies, 2 runs (13 atoms, 50 k-points): 10 s (bands at 28 k-points) and 43 s (bands at 139 k-points) on 16 vCPUs (Intel Xeon).", "BoltzTraP2, band interpolation and Boltzmann transport (13 atoms, 12 bands, 127 irreducible k-points): 4 s on 4 vCPUs (Intel Xeon).", "BoltzTraP2, band interpolation and search for valleys (13 atoms, 12 bands, 127 irreducible k-points): 2 s on 4 vCPUs (Intel Xeon).", "Together these used 15 vCPU-minutes."]}}